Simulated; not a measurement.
{"material": "amorphous SiO₂/largely crystalline HfO₂ with an oxide layer of 75% Te and 25% Zr", "family": "dipole layers between amorphous silica and largely crystalline hafnia", "design": {"dopant": "Te", "codopant": "Zr", "share": 25}, "added_cations_1e14_per_cm2": {"Te": 5.44, "Zr": 1.81}, "method": "Learned potentials made this structure. NEP89 quenched the two films, and PET-MAD relaxed them, and then, with every mass set to 25 u, melted the middle of the stack at 5000 K, held it at 3200 K for 4.5 ps, cooled it to 1400 K in 9 ps and then to 100 K, and relaxed it. r²SCAN at 500 eV (PAW, Γ point, dipole correction) then relaxed it for up to 12 steps, towards 0.12 eV/Å. Atoms tagged 0 stayed where the potentials put them, and those tagged 2 moved as one body. The undoped stacks' and crystalline oxides' values were calculated beforehand in the DFT code, with the same PAW files. A threshold shift is the vacuum step of a blank, which is the same stack with a layer of HfO₂, less this stack's.", "check_against_measurements": "This method missed its check: for six elements, differences between mean shifts were 0.32 V off, where 0.25 was allowed and predicting no change gives 0.44. That supports a large change's direction, and not its size. The other quantities are unchecked. No measured shift was compared for Te. No measured shift was compared for Zr.", "limits": "There is no silicon channel, gate metal or fixed charge, and the layer was put at the interface by hand. The potentials have no explicit long-range electrostatics. PET-MAD's energies favour large dipoles more than r²SCAN's do, so it probably exaggerates differences between layers. The slab's free faces can set its gap. The melt's height is fixed by an assumed volume for each oxide, which the added thickness mostly repeats.", "note": "This is one small glass. Its step scatters from glass to glass by 0.6 to 1.2 V, depending on the layer, so only the mean of many is a prediction. A state's shares are as the DFT code divides it among the atoms, and another division would give other shares.", "zero_of_the_shifts": "The blank only adds HfO₂ to HfO₂, which should shift nothing, yet its vacuum step lies 0.26 ± 0.05 V from that of the stack with no layer, for an unknown cause. So the zero of these shifts is unsure by about that much, and those from the blank were mostly more negative than the measured ones.", "threshold_shift_of_all_cells_V": {"mean": -0.697, "standard_error": 0.067, "cells": 126, "mean_from_the_stack_with_no_layer": -0.439}, "r2SCAN": {"vacuum_step_hafnia_less_silica_eV": -1.245, "slab_gap_eV": 3.127, "highest_filled_state_shares": {"O": 0.95, "Si": 0.0, "Hf": 0.04, "Zr": 0.0, "Te": 0.0}, "lowest_empty_state_shares": {"O": 0.44, "Si": 0.0, "Hf": 0.05, "Zr": 0.01, "Te": 0.5}, "threshold_shift_V": -0.326, "largest_force_left_eV_per_angstrom": 0.053, "dopants": {"Te": {"effective_coordination_number": 3.2, "oxygen_bond_angstrom": 1.918, "share_of_its_oxygens_on_Si": 0.42, "share_of_its_oxygens_on_Hf": 0.32}, "Zr": {"effective_coordination_number": 4.95, "oxygen_bond_angstrom": 2.063, "share_of_its_oxygens_on_Si": 0.2, "share_of_its_oxygens_on_Hf": 0.5}}, "Si_O_Si_bridges": 43, "oxygens_on_one_Si": 10, "O_O_bonds": 0}, "structure_from_the_learned_potentials": {"cell_angstrom": [10.5, 10.5, 30.0], "elements": "O Si Si O O Si Si O O Si O O O O O O Si Si O O O O O Si O O O O O Si O O Si Si Si O O O O O Si O Si O O Si O Si O O O O O O Si Si Si O Si O Si O O O O O Si Si Si O O O O O O O Hf O O Hf Hf O Hf O Hf O O Hf O O O Hf O O Hf O Hf O O Hf O O O O Hf O O O Hf Hf O O O Hf O Hf O Hf O O O Hf O Hf O Hf O O O Hf O O Hf O O Hf O Hf O O O Hf O O O O O O Zr O O Te Te O Te O O Te O O O O O Zr O O Te Te", "tags": "011101101001001000001100111100000101100011010011010001100011010011011000122121121211212112122221111211222212211222212111211221121211122122112122111111111111111111111111", "positions_angstrom": [[3.617, 1.126, 7.471], [0.239, 2.116, 13.148], [8.179, 0.789, 12.013], [8.22, 0.835, 10.397], [2.63, 7.328, 5.644], [6.865, 6.224, 11.733], [4.791, 1.775, 13.863], [6.095, 4.151, 5.881], [7.172, 7.224, 12.941], [1.507, 3.139, 6.267], [9.418, 0.23, 6.098], [1.978, 7.995, 10.156], [2.141, 4.634, 6.028], [0.182, 6.115, 6.09], [5.058, 3.034, 12.855], [10.441, 2.784, 5.935], [6.279, 2.517, 6.072], [1.749, 6.162, 6.42], [7.219, 9.412, 6.95], [8.988, 1.961, 8.021], [1.035, 7.586, 12.617], [9.64, 1.019, 12.658], [2.459, 2.173, 5.37], [8.832, 9.543, 7.051], [6.052, 2.988, 10.303], [4.564, 8.946, 11.01], [9.957, 8.2, 10.644], [10.217, 3.646, 13.161], [9.32, 8.074, 6.655], [2.61, 7.685, 8.74], [4.846, 8.746, 6.411], [6.202, 2.205, 7.67], [6.778, 5.261, 6.872], [7.108, 8.714, 13.568], [9.443, 6.507, 7.026], [0.23, 1.262, 9.851], [7.332, 2.084, 12.431], [1.699, 2.822, 7.862], [9.465, 6.393, 8.658], [7.808, 2.2, 5.62], [1.504, 1.062, 10.801], [5.414, 6.508, 11.092], [3.26, 8.761, 6.188], [10.162, 5.593, 11.191], [5.09, 1.649, 5.355], [9.194, 1.832, 6.396], [2.792, 1.496, 9.914], [0.931, 8.478, 11.279], [9.324, 9.931, 8.549], [7.858, 6.596, 10.539], [3.969, 6.852, 9.054], [2.619, 8.9, 7.665], [6.53, 4.688, 8.372], [1.416, 10.04, 11.439], [6.342, 3.217, 11.877], [3.077, 2.262, 8.498], [6.088, 8.315, 7.317], [6.265, 6.781, 6.827], [9.407, 6.726, 10.224], [2.728, 9.422, 17.204], [3.602, 1.123, 5.84], [5.1, 2.426, 17.162], [8.343, 5.433, 6.527], [1.749, 6.509, 8.028], [7.544, 9.888, 12.525], [8.024, 8.69, 14.867], [5.746, 3.326, 8.749], [9.304, 0.9, 9.213], [4.998, 7.68, 10.055], [5.972, 8.356, 8.95], [3.092, 10.142, 5.337], [4.138, 3.494, 8.598], [4.118, 7.968, 18.751], [0.24, 7.987, 22.639], [0.289, 9.738, 24.594], [7.74, 9.935, 17.198], [1.655, 9.737, 23.119], [6.731, 7.968, 19.071], [9.009, 1.026, 19.105], [6.904, 2.73, 23.138], [0.036, 8.025, 20.496], [5.492, 0.985, 22.649], [7.97, 2.848, 19.204], [4.118, 9.64, 20.711], [9.495, 4.481, 24.23], [1.475, 2.04, 12.084], [8.347, 9.734, 24.659], [10.479, 4.55, 20.505], [3.883, 4.433, 18.865], [8.015, 4.48, 22.851], [9.339, 6.34, 20.594], [6.904, 6.231, 23.137], [3.09, 9.735, 24.653], [8.349, 6.234, 24.659], [1.654, 2.736, 23.116], [6.625, 9.769, 20.969], [5.345, 7.959, 20.546], [7.934, 2.597, 17.117], [3.774, 0.984, 19.058], [6.907, 9.732, 23.133], [9.368, 9.692, 20.773], [4.112, 6.257, 20.656], [5.534, 2.73, 24.61], [5.488, 4.48, 22.651], [1.653, 6.237, 23.119], [2.77, 7.987, 22.835], [9.24, 8.208, 18.667], [8.018, 7.982, 22.846], [9.494, 7.983, 24.229], [5.26, 4.471, 20.481], [6.655, 6.229, 20.972], [5.489, 7.976, 22.65], [8.348, 2.73, 24.663], [9.496, 0.984, 24.228], [5.534, 6.228, 24.61], [2.598, 9.813, 19.356], [0.238, 4.485, 22.638], [5.213, 1.005, 20.514], [6.492, 0.966, 18.904], [2.36, 2.879, 17.19], [0.291, 2.736, 24.595], [2.619, 2.71, 19.311], [6.64, 2.72, 20.896], [4.237, 4.484, 24.231], [5.533, 9.732, 24.6], [2.608, 6.137, 19.28], [1.364, 6.219, 21.0], [2.772, 0.984, 22.833], [9.369, 2.849, 20.727], [4.237, 7.983, 24.231], [1.376, 4.529, 19.076], [6.658, 4.575, 19.017], [10.444, 1.02, 20.539], [2.768, 4.489, 22.835], [0.29, 6.234, 24.596], [7.906, 9.792, 19.316], [0.243, 0.99, 22.637], [4.238, 0.983, 24.23], [9.174, 4.556, 18.809], [1.371, 2.73, 20.961], [8.02, 0.983, 22.843], [7.88, 6.235, 19.181], [3.091, 2.735, 24.646], [3.091, 6.237, 24.651], [2.583, 9.84, 14.541], [4.277, 0.616, 12.775], [2.847, 6.418, 17.09], [0.102, 9.804, 16.01], [6.713, 1.218, 16.744], [4.108, 2.765, 20.771], [5.482, 8.913, 13.917], [3.863, 7.95, 16.856], [9.593, 5.422, 16.193], [9.598, 5.992, 14.186], [0.476, 5.52, 12.936], [8.095, 6.386, 16.863], [1.367, 9.767, 21.003], [3.875, 9.268, 12.897], [0.107, 6.939, 16.475], [5.985, 1.251, 14.809], [1.539, 7.965, 19.158], [6.965, 4.681, 12.162], [1.302, 0.942, 19.036], [9.142, 8.578, 16.531], [3.586, 2.33, 14.842], [0.707, 1.66, 14.619], [3.874, 3.569, 16.385], [1.634, 0.411, 15.794]]}, "structure_after_r2SCAN": {"cell_angstrom": [10.5, 10.5, 30.0], "elements": "O Si Si O O Si Si O O Si O O O O O O Si Si O O O O O Si O O O O O Si O O Si Si Si O O O O O Si O Si O O Si O Si O O O O O O Si Si Si O Si O Si O O O O O Si Si Si O O O O O O O Hf O O Hf Hf O Hf O Hf O O Hf O O O Hf O O Hf O Hf O O Hf O O O O Hf O O O Hf Hf O O O Hf O Hf O Hf O O O Hf O Hf O Hf O O O Hf O O Hf O O Hf O Hf O O O Hf O O O O O O Zr O O Te Te O Te O O Te O O O O O Zr O O Te Te", "tags": "011101101001001000001100111100000101100011010011010001100011010011011000122121121211212112122221111211222212211222212111211221121211122122112122111111111111111111111111", "positions_angstrom": [[3.617, 1.126, 7.471], [0.152, 2.272, 13.037], [8.154, 0.84, 11.972], [8.194, 0.885, 10.361], [2.63, 7.328, 5.644], [6.895, 6.306, 11.737], [4.781, 1.857, 13.747], [6.095, 4.151, 5.881], [7.125, 7.288, 12.983], [1.507, 3.139, 6.267], [9.418, 0.23, 6.098], [2.001, 8.042, 10.147], [2.141, 4.634, 6.028], [0.182, 6.115, 6.09], [5.073, 3.172, 12.822], [10.441, 2.784, 5.935], [6.279, 2.517, 6.072], [1.749, 6.162, 6.42], [7.219, 9.412, 6.95], [8.988, 1.961, 8.021], [1.081, 7.68, 12.614], [9.615, 1.084, 12.606], [2.459, 2.173, 5.37], [8.832, 9.543, 7.051], [6.064, 3.015, 10.298], [4.565, 8.974, 10.995], [9.993, 8.291, 10.6], [10.098, 3.775, 12.987], [9.32, 8.074, 6.655], [2.61, 7.685, 8.74], [4.846, 8.746, 6.411], [6.202, 2.205, 7.67], [6.778, 5.261, 6.872], [7.054, 8.809, 13.531], [9.443, 6.507, 7.026], [0.232, 1.248, 9.83], [7.31, 2.13, 12.417], [1.699, 2.822, 7.862], [9.465, 6.393, 8.658], [7.808, 2.2, 5.62], [1.502, 1.108, 10.79], [5.434, 6.542, 11.093], [3.26, 8.761, 6.188], [10.22, 5.713, 11.152], [5.09, 1.649, 5.355], [9.194, 1.832, 6.396], [2.803, 1.513, 9.914], [0.956, 8.536, 11.268], [9.324, 9.931, 8.549], [7.885, 6.749, 10.569], [3.969, 6.852, 9.054], [2.619, 8.9, 7.665], [6.53, 4.688, 8.372], [1.471, 10.096, 11.441], [6.374, 3.302, 11.852], [3.077, 2.262, 8.498], [6.088, 8.315, 7.317], [6.265, 6.781, 6.827], [9.437, 6.805, 10.214], [2.945, 10.018, 17.09], [3.602, 1.123, 5.84], [5.253, 3.114, 16.808], [8.343, 5.433, 6.527], [1.749, 6.509, 8.028], [7.506, 9.939, 12.453], [7.943, 8.893, 14.842], [5.746, 3.326, 8.749], [9.303, 0.901, 9.204], [4.993, 7.693, 10.051], [5.972, 8.356, 8.95], [3.092, 10.142, 5.337], [4.138, 3.494, 8.598], [4.208, 8.577, 18.656], [0.336, 8.6, 22.487], [0.385, 10.351, 24.442], [7.908, 10.462, 17.041], [1.751, 10.35, 22.967], [6.789, 8.568, 18.914], [9.115, 1.604, 18.965], [7.0, 3.343, 22.986], [0.144, 8.6, 20.343], [5.588, 1.598, 22.497], [8.026, 3.388, 19.04], [4.208, 10.266, 20.592], [9.591, 5.094, 24.078], [1.433, 2.13, 12.032], [8.443, 10.347, 24.507], [10.628, 5.142, 20.35], [3.979, 5.047, 18.801], [8.111, 5.093, 22.699], [9.446, 6.873, 20.443], [7.0, 6.844, 22.985], [3.186, 10.348, 24.501], [8.445, 6.847, 24.507], [1.75, 3.349, 22.964], [6.732, 10.39, 20.8], [5.424, 8.578, 20.415], [8.024, 3.131, 16.958], [3.908, 1.596, 18.886], [7.003, 10.345, 22.981], [9.481, 10.274, 20.605], [4.202, 6.882, 20.529], [5.63, 3.343, 24.458], [5.584, 5.092, 22.499], [1.749, 6.85, 22.967], [2.866, 8.6, 22.683], [9.286, 8.709, 18.581], [8.114, 8.595, 22.694], [9.59, 8.596, 24.077], [5.338, 5.079, 20.357], [6.739, 6.861, 20.836], [5.585, 8.588, 22.498], [8.444, 3.343, 24.511], [9.592, 1.596, 24.076], [5.63, 6.841, 24.458], [2.716, 10.425, 19.218], [0.334, 5.098, 22.486], [5.317, 1.608, 20.368], [6.592, 1.568, 18.709], [2.488, 3.393, 17.015], [0.387, 3.349, 24.443], [2.754, 3.326, 19.142], [6.738, 3.27, 20.744], [4.333, 5.097, 24.079], [5.629, 10.345, 24.448], [2.729, 6.737, 19.11], [1.475, 6.816, 20.832], [2.868, 1.597, 22.681], [9.459, 3.491, 20.501], [4.333, 8.596, 24.079], [1.477, 5.131, 18.883], [6.794, 5.144, 18.942], [10.559, 1.618, 20.381], [2.864, 5.102, 22.683], [0.386, 6.847, 24.444], [8.03, 10.367, 19.158], [0.339, 1.603, 22.485], [4.334, 1.596, 24.078], [9.311, 5.163, 18.495], [1.472, 3.354, 20.796], [8.116, 1.595, 22.691], [7.936, 6.866, 19.084], [3.187, 3.348, 24.494], [3.187, 6.85, 24.498], [2.609, 10.158, 14.462], [4.337, 0.711, 12.638], [3.062, 7.03, 16.932], [0.182, 9.971, 15.854], [6.818, 1.71, 16.596], [4.206, 3.352, 20.641], [5.425, 9.015, 13.845], [4.08, 8.554, 16.758], [9.51, 5.653, 16.438], [9.658, 6.201, 14.144], [0.444, 5.635, 12.947], [8.039, 6.821, 16.851], [1.463, 10.37, 20.852], [3.844, 9.389, 12.812], [0.065, 7.157, 16.607], [5.944, 1.377, 14.751], [1.634, 8.582, 19.003], [7.028, 4.752, 12.121], [1.418, 1.54, 18.9], [9.155, 8.865, 16.422], [3.536, 2.417, 14.693], [0.606, 1.916, 14.544], [3.861, 3.905, 15.922], [1.604, 0.709, 15.67]]}, "run_times": ["melt and quench of 2 cells with the learned potential PET-MAD, 64 runs (168 atoms): 2,189 to 7,628 s each on 4 vCPUs (AMD EPYC, Intel Xeon).", "r²SCAN relaxation, 128 runs (168 atoms): 124 to 956 s each on 16 vCPUs (AMD EPYC, Intel Xeon).", "HSE06 single point, 3 runs (168 atoms): 392 to 545 s each on 16 vCPUs (AMD EPYC)."]}